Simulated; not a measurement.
{"material": "Pd₃Ga₇", "family": "compounds of solder joints and wire bonds", "design": {"compound": "Pd3Ga7", "pad": "Pd", "solder": "Ga"}, "formula": "Pd3Ga7", "started_from": "a structure of the plain compound from a list of calculated crystals, which a learned potential may have relaxed", "space_group_of_that_start": "Im-3m", "method": "r²SCAN, at 0 K, with the cell and atoms relaxed and without spin–orbit coupling", "check_against_measurements": {"summary": "For plain compounds the change of volume passed its check against diffraction, where differences between two missed by 1.6 percentage points (root mean square, 106 crystals), or 2.1 for those of Fe and Co (19). Differences in the heat missed calorimetry's by 11 kJ for each mole of atoms on 44 crystals, and by 9 on 8 of Fe and Co. Young's modulus was compared with measurements on 15, one of them calculated in another structure, while Fe₃Al, tried later, gave no value. The energy above rivals is unchecked.", "properties": {"change of volume": {"bar": "met", "least_change_taken_as_resolved": "2.2 percentage points"}, "heat of reaction": {"bar": "missed, with an error in a change of 11 kJ for each mole of atoms, against a bar of 8 and 27 for predicting no change", "least_change_taken_as_resolved": "11.1 kJ/mol of atoms"}, "Young's modulus": {"bar": "missed, with an error in a ratio of a factor of 1.33, against a bar of 1.22 and 1.58 for predicting no change", "least_change_taken_as_resolved": "34%"}}}, "warnings": "The compound is in the lowest of the ordered structures that were tried, which isn't always the one that is known, and it may form only when hot or under pressure. Most measured compounds of Cu, Ni, Fe and Co give out more heat than is calculated, so a positive heat needn't mean that one doesn't form. The rivals are the elements and a list of binary compounds, calculated in the same way, with no solid solutions or ternary compounds. Phonons aren't tested.", "volume_change_on_forming_from_the_solid_elements_percent": -5.59, "heat_of_formation_kJ_per_mole_of_atoms": -40.65, "energy_above_its_rivals_kJ_per_mole_of_atoms": -2.19, "rivals_lowest_mixture_by_shares_of_the_atoms": {"PdGa": 0.4, "PdGa5": 0.6}, "largest_move_of_an_atom_on_relaxing_angstrom": 0.03, "largest_strain_of_the_cells_shape_percent": 0.0, "passes_the_test_of_stability": true, "test_of_stability": "On relaxing, no atom moves by over 0.6 Å and the cell's shape strains by at most 12%. The crystal also lies at most 5 kJ for each mole of atoms above its rivals, or, if the compound without additives already lies above its own rivals, at most 5 kJ more than that.", "volume_cubic_angstrom_per_atom": 16.91, "density_g_per_cm3": 7.928, "structure_before_relaxing": {"cell_angstrom": [[-4.4687, 4.4687, 4.4687], [4.4687, -4.4687, 4.4687], [4.4687, 4.4687, -4.4687]], "symbols": ["Ga", "Ga", "Ga", "Ga", "Ga", "Ga", "Ga", "Ga", "Ga", "Ga", "Ga", "Ga", "Ga", "Ga", "Pd", "Pd", "Pd", "Pd", "Pd", "Pd"], "fractional_positions": [[0.25, 0.5, 0.75], [0.5, 0.25, 0.75], [0.25, 0.75, 0.5], [0.5, 0.75, 0.25], [0.75, 0.5, 0.25], [0.75, 0.25, 0.5], [-0.0, 0.32364, -0.0], [0.32364, -0.0, 0.0], [-0.0, 0.0, 0.32364], [0.67636, 0.67636, 0.67636], [0.0, 0.67636, 0.0], [0.67636, 0.0, 0.0], [-0.0, 0.0, 0.67636], [0.32364, 0.32364, 0.32364], [0.65567, 0.0, 0.65567], [0.0, 0.34433, 0.34433], [0.34433, 0.34433, 0.0], [0.34433, 0.0, 0.34433], [0.0, 0.65567, 0.65567], [0.65567, 0.65567, 0.0]]}, "structure_after_relaxing": {"cell_angstrom": [[-4.389, 4.389, 4.389], [4.389, -4.389, 4.389], [4.389, 4.389, -4.389]], "symbols": ["Ga", "Ga", "Ga", "Ga", "Ga", "Ga", "Ga", "Ga", "Ga", "Ga", "Ga", "Ga", "Ga", "Ga", "Pd", "Pd", "Pd", "Pd", "Pd", "Pd"], "fractional_positions": [[0.25, 0.5, 0.75], [0.5, 0.25, 0.75], [0.25, 0.75, 0.5], [0.5, 0.75, 0.25], [0.75, 0.5, 0.25], [0.75, 0.25, 0.5], [0.0, 0.32782, 0.0], [0.32782, 0.0, 0.0], [0.0, 0.0, 0.32782], [0.67218, 0.67218, 0.67218], [0.0, 0.67218, 0.0], [0.67218, -0.0, 0.0], [0.0, -0.0, 0.67218], [0.32782, 0.32782, 0.32782], [0.65648, 0.0, 0.65648], [0.0, 0.34352, 0.34352], [0.34352, 0.34352, 0.0], [0.34352, 0.0, 0.34352], [0.0, 0.65648, 0.65648], [0.65648, 0.65648, 0.0]]}, "hill_moduli_GPa": {"young": 137.2, "bulk": 108.8, "shear": 53.2}, "elastic_constants_in_the_relaxed_structures_axes_GPa": [[186.8, 69.7, 69.7, 0.0, 0.0, -0.0], [69.7, 186.8, 69.7, 0.0, 0.0, -0.0], [69.7, 69.7, 186.8, -0.0, 0.0, -0.0], [0.0, 0.0, -0.0, 49.9, -0.0, -0.0], [0.0, 0.0, 0.0, -0.0, 49.9, 0.0], [-0.0, -0.0, -0.0, -0.0, 0.0, 49.9]], "elasticity": "Voigt order xx, yy, zz, yz, xz, xy, with engineering shears, from stresses under strains of about 1% with the atoms relaxed. The moduli are Hill's means for random grains.", "run_times": ["r²SCAN relaxation of the cell, 2 runs (20 atoms): 28 to 38 s each on 16 vCPUs (AMD EPYC).", "r²SCAN relaxation in a strained cell, 3 runs (20 atoms): 46 to 270 s each on 16 vCPUs (AMD EPYC, Intel Xeon).", "r²SCAN bands in the DFT code (20 atoms): 12 s on 16 vCPUs (AMD EPYC)."]}